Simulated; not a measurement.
{"formula": "Mg2VO4", "space_group": "I4_1/amd", "property": "shifts of the vibrations at Γ with pressure", "method": {"name": "harmonic modes at Γ, from force constants by displacements in r²SCAN+U, in cells with 2% less and more volume, with the shape and atoms relaxed, in the same magnetic order", "program": "The DFT code, with our own scripts for the modes and their slopes", "known_error": "We haven't tested a magnet's slopes against measurement, but in 14 insulators without moments, half of 62 measured slopes, all under 10 cm⁻¹ per GPa, were met within 0.4."}, "notes": ["A Grüneisen parameter is −d ln ν/d ln V, and a slope is that times the frequency over the bulk modulus, both at zero pressure and 0 K.", "Polar modes are taken at their transverse frequencies.", "In our tests, two codes' Grüneisen parameters differed by up to 0.15 for lines above 170 cm⁻¹, and mostly by up to 0.4 for those from 90 to 150, and none under 90 was compared.", "The remaining notes are on the crystal's structure and ground state.", "A real form can lie above another if it is made at high pressure or temperature. DFT can also misrank two forms, as r²SCAN puts rutile above anatase, and hcp Co above bcc.", "r²SCAN+U can choose the wrong magnetic order, or give one to a crystal that really has none.", "A U can give moments to a compound with one d electron that really has none, as it does the metal SrVO₃, and VO₂, whose ions really pair."], "caution": "The crystal's structure or ground state is in some doubt; see the notes after the results.", "structure": {"origin_choice": 2, "cell": {"a": 5.84, "c": 8.467}, "sites": [["Mg", "8c", 0, 0, 0], ["V", "4b", 0, 0.25, 0.375], ["O", "16h", 0, 0.0018, 0.2454]], "relaxed_in": "r²SCAN+U (U = 1 eV on V)", "starting_structure": "a calculated one from the Materials Project"}, "values": {"highest_mode_slope_cm-1_per_GPa": 5.0, "highest_mode_gruneisen_parameter": 1.09, "least_gruneisen_parameter_of_modes_from_50_cm-1": -0.7, "modes": [{"frequency_cm-1": 198, "symmetry": "Eu", "allowed_in": "infrared", "gruneisen_parameter": 0.5, "slope_cm-1_per_GPa": 0.6, "kinetic_energy_and_motion": "Mg 72%, O 25%"}, {"frequency_cm-1": 205, "symmetry": "Eg", "allowed_in": "Raman", "gruneisen_parameter": 1.07, "slope_cm-1_per_GPa": 1.3, "kinetic_energy_and_motion": "V 67%, O 33%; shifts VO₄ groups"}, {"frequency_cm-1": 211, "symmetry": "B1u", "allowed_in": "neither Raman nor infrared", "gruneisen_parameter": 1.11, "slope_cm-1_per_GPa": 1.4, "kinetic_energy_and_motion": "Mg 81%, O 19%"}, {"frequency_cm-1": 217, "symmetry": "Eu", "allowed_in": "infrared", "gruneisen_parameter": -0.7, "slope_cm-1_per_GPa": -0.9, "kinetic_energy_and_motion": "O 35%, V 33%, Mg 32%; bends VO₄ groups"}, {"frequency_cm-1": 227, "symmetry": "B1g", "allowed_in": "Raman", "gruneisen_parameter": 1.59, "slope_cm-1_per_GPa": 2.1, "kinetic_energy_and_motion": "V 59%, O 41%; shifts VO₄ groups"}, {"frequency_cm-1": 272, "symmetry": "B2g", "allowed_in": "Raman", "gruneisen_parameter": 1.37, "slope_cm-1_per_GPa": 2.2, "kinetic_energy_and_motion": "O 100%; bends VO₄ groups"}, {"frequency_cm-1": 279, "symmetry": "A2u", "allowed_in": "infrared", "gruneisen_parameter": 0.32, "slope_cm-1_per_GPa": 0.5, "kinetic_energy_and_motion": "Mg 39%, O 32%, V 30%"}, {"frequency_cm-1": 311, "symmetry": "A2g", "allowed_in": "neither Raman nor infrared", "gruneisen_parameter": 1.28, "slope_cm-1_per_GPa": 2.4, "kinetic_energy_and_motion": "O 100%; turns VO₄ groups"}, {"frequency_cm-1": 317, "symmetry": "Eg", "allowed_in": "Raman", "gruneisen_parameter": 1.43, "slope_cm-1_per_GPa": 2.7, "kinetic_energy_and_motion": "O 100%; turns VO₄ groups"}, {"frequency_cm-1": 331, "symmetry": "A1u", "allowed_in": "neither Raman nor infrared", "gruneisen_parameter": 1.28, "slope_cm-1_per_GPa": 2.5, "kinetic_energy_and_motion": "Mg 95%"}, {"frequency_cm-1": 337, "symmetry": "B2u", "allowed_in": "neither Raman nor infrared", "gruneisen_parameter": 1.49, "slope_cm-1_per_GPa": 3.0, "kinetic_energy_and_motion": "Mg 98%"}, {"frequency_cm-1": 347, "symmetry": "A1g", "allowed_in": "Raman", "gruneisen_parameter": 1.31, "slope_cm-1_per_GPa": 2.7, "kinetic_energy_and_motion": "O 100%; bends VO₄ groups"}, {"frequency_cm-1": 370, "symmetry": "Eu", "allowed_in": "infrared", "gruneisen_parameter": 2.63, "slope_cm-1_per_GPa": 5.7, "kinetic_energy_and_motion": "Mg 65%, O 33%; stretches Mg–O"}, {"frequency_cm-1": 391, "symmetry": "A2u", "allowed_in": "infrared", "gruneisen_parameter": 1.9, "slope_cm-1_per_GPa": 4.4, "kinetic_energy_and_motion": "Mg 56%, O 44%; stretches Mg–O"}, {"frequency_cm-1": 404, "symmetry": "Eu", "allowed_in": "infrared", "gruneisen_parameter": 2.03, "slope_cm-1_per_GPa": 4.8, "kinetic_energy_and_motion": "O 76%, Mg 23%; turns VO₄ groups"}, {"frequency_cm-1": 423, "symmetry": "B1u", "allowed_in": "neither Raman nor infrared", "gruneisen_parameter": 1.88, "slope_cm-1_per_GPa": 4.7, "kinetic_energy_and_motion": "O 81%, Mg 19%; turns VO₄ groups"}, {"frequency_cm-1": 425, "symmetry": "Eu", "allowed_in": "infrared", "gruneisen_parameter": 2.06, "slope_cm-1_per_GPa": 5.2, "kinetic_energy_and_motion": "Mg 70%, O 27%; stretches Mg–O"}, {"frequency_cm-1": 436, "symmetry": "A2u", "allowed_in": "infrared", "gruneisen_parameter": 2.05, "slope_cm-1_per_GPa": 5.3, "kinetic_energy_and_motion": "Mg 74%, O 23%; stretches Mg–O"}, {"frequency_cm-1": 458, "symmetry": "Eg", "allowed_in": "Raman", "gruneisen_parameter": 1.2, "slope_cm-1_per_GPa": 3.2, "kinetic_energy_and_motion": "O 81%, V 19%; bends VO₄ groups"}, {"frequency_cm-1": 474, "symmetry": "A1u", "allowed_in": "neither Raman nor infrared", "gruneisen_parameter": 1.49, "slope_cm-1_per_GPa": 4.2, "kinetic_energy_and_motion": "O 95%; bends VO₄ groups"}, {"frequency_cm-1": 498, "symmetry": "B2u", "allowed_in": "neither Raman nor infrared", "gruneisen_parameter": 1.26, "slope_cm-1_per_GPa": 3.7, "kinetic_energy_and_motion": "O 96%; bends VO₄ groups"}, {"frequency_cm-1": 510, "symmetry": "B1g", "allowed_in": "Raman", "gruneisen_parameter": 0.91, "slope_cm-1_per_GPa": 2.8, "kinetic_energy_and_motion": "O 97%; bends VO₄ groups"}, {"frequency_cm-1": 537, "symmetry": "B2u", "allowed_in": "neither Raman nor infrared", "gruneisen_parameter": 1.06, "slope_cm-1_per_GPa": 3.4, "kinetic_energy_and_motion": "Mg 99%; stretches Mg–O"}, {"frequency_cm-1": 581, "symmetry": "Eg", "allowed_in": "Raman", "gruneisen_parameter": 1.67, "slope_cm-1_per_GPa": 5.7, "kinetic_energy_and_motion": "O 86%; stretches V–O antisymmetrically"}, {"frequency_cm-1": 598, "symmetry": "Eu", "allowed_in": "infrared", "gruneisen_parameter": 1.4, "slope_cm-1_per_GPa": 4.9, "kinetic_energy_and_motion": "O 65%, V 28%; stretches V–O antisymmetrically"}, {"frequency_cm-1": 669, "symmetry": "B1g", "allowed_in": "Raman", "gruneisen_parameter": 1.42, "slope_cm-1_per_GPa": 5.6, "kinetic_energy_and_motion": "O 63%, V 37%; stretches V–O antisymmetrically"}, {"frequency_cm-1": 683, "symmetry": "A2u", "allowed_in": "infrared", "gruneisen_parameter": 1.27, "slope_cm-1_per_GPa": 5.1, "kinetic_energy_and_motion": "O 62%, V 36%; stretches V–O antisymmetrically"}, {"frequency_cm-1": 759, "symmetry": "B2u", "allowed_in": "neither Raman nor infrared", "gruneisen_parameter": 1.16, "slope_cm-1_per_GPa": 5.2, "kinetic_energy_and_motion": "O 100%; stretches V–O symmetrically"}, {"frequency_cm-1": 778, "symmetry": "A1g", "allowed_in": "Raman", "gruneisen_parameter": 1.09, "slope_cm-1_per_GPa": 5.0, "kinetic_energy_and_motion": "O 100%; stretches V–O symmetrically"}], "bulk_modulus_GPa": 169, "percent_change_of_axes_for_1_percent_of_volume": {"a": 0.35, "c": 0.3}}, "ground_state": {"method": "r²SCAN+U", "program": "dft", "energy_above_hull_meV_per_atom": 43, "magnetic_order": "ferromagnetic", "kind_of_order_is_decided_in_this_method": false}, "notes_on_the_results": {"notes": ["A separate calculation of its harmonic spectrum, by frozen waves, found no imaginary mode at its own wavevectors.", "The remaining notes are on the crystal's structure and ground state.", "Another structure of this formula, one built by analogy in space group Imma, lies 29 meV per atom below the crystal.", "The magnetic order is undecided, since the lowest states are too close to rank with confidence.", "The gap depends on the order: in r²SCAN+U and on the same k-points, another state, with opposed spins and no net moment, has a gap that is 0.11 eV wider."]}, "run_times": {"this_property": ["r²SCAN+U relaxation in a fixed cell, 5 runs (14 atoms, 7×7×7 k-mesh, spin-polarised): from 10 s (1 step) to 16 s (3 steps) on 16 vCPUs (AMD EPYC), summing to 66 s.", "r²SCAN+U finite-difference Γ-point phonons with their ground state, 3 runs (14 atoms, 7×7×7 k-mesh, spin-polarised): 5.0 to 6.1 min each on 16 vCPUs (AMD EPYC), summing to 17 min.", "Together these used 4.9 vCPU-hours."]}}